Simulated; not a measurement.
{"formula": "CeY2PuO8", "space_group": "Pmmm", "property": "refractive index and optical absorption", "method": {"name": "r²SCAN by independent particles, moved to HSE06's gap, without excitons, local fields, phonons or spin–orbit coupling", "program": "dft", "known_error": "We have no test on magnets, and in our tests on 54 other crystals with direct gaps over 1.2 eV, it missed the refractive index measured below the gap by 3% on average."}, "notes": ["Spin–orbit coupling, which is left out, splits a partly filled f shell, and may change the gap and this spectrum markedly.", "The onsets share the error of HSE06's gap. We have no test on such magnets, and in our tests on four magnetic dioxides of actinides HSE06 missed the measured gap by 0.3 eV on average.", "The remaining notes are on the crystal's structure and ground state.", "A partly filled 5f shell has several states in r²SCAN, and a calculation can end in one that is up to 0.1 eV per atom above the lowest, with another gap and another ranking of the magnetic orders.", "r²SCAN puts the filled 5f levels of plutonium too high and the empty ones too low, so the real gap may be much wider than r²SCAN's, as it was by 1.5 to 2 eV in our tests of three dioxides.", "r²SCAN can choose the wrong magnetic order, or give one to a crystal that really has none."], "caution": "Some of these results are doubtful; see the notes after them.", "values": {"refractive_index_at_long_wavelengths": 2.51, "electronic_permittivity": 6.28, "refractive_index_at_589_nm": 3.03, "refractive_index_at_589_nm_by_polarisation": {"along a": 3.18, "along b": 2.62, "along c": 3.24}, "birefringence_at_long_wavelengths": 0.179, "birefringence_at_589_nm": 0.613, "abbe_number": null, "onset_of_direct_absorption_at_1_per_μm_eV": 2.14, "onset_above_band_gap_eV": 0.51, "onset_of_direct_absorption_at_10_per_μm_eV": 2.22, "direct_absorption_at_589_nm_per_μm": 0.39, "efficiency_of_an_ideal_solar_cell_0.5_μm_thick_by_direct_absorption_percent": 15.4}, "structure": {"cell": {"a": 3.807, "b": 5.345, "c": 7.479}, "sites": [["Ce", "1a", 0, 0, 0], ["Y", "2t", 0.5, 0.5, 0.253], ["Pu", "1c", 0, 0, 0.5], ["O", "2o", 0.5, 0.2486, 0], ["O", "2p", 0.5, 0.2305, 0.5], ["O", "4u", 0, 0.2402, 0.2703]], "relaxed_in": "r²SCAN", "starting_structure": "a calculated one from the Alexandria database"}, "ground_state": {"method": "r²SCAN", "program": "dft", "energy_above_hull_meV_per_atom": 52, "magnetic_order": "antiferromagnetic", "kind_of_order_is_decided_in_this_method": false}, "notes_on_the_results": {"notes": ["Every transition is moved up by 1.13 eV, which makes the least direct gap 1.63 eV, as in HSE06. That is also its band gap, to within 0.02 eV.", "The transition across r²SCAN's least direct gap is forbidden or nearly so: its Kane energy 2|p|²/m is under 0.01 eV. No transition at that point up to 3.0 eV higher has a mean Kane energy of 1 eV.", "Direct absorption that is under 1 per μm, but can still matter in a thick piece, begins at the least direct gap of 1.63 eV.", "Some polarisation reaches 1 per μm at 2.12 eV, and at 2.38 eV all of them do, a spread of 0.26 eV. By axis, it is first reached at 2.12 eV along a, 2.38 eV along b and 2.14 eV along c.", "Up to 9 eV, the mean ε₂, smoothed by 0.1 eV, has peaks of 2.8 at 2.3 eV, 4.2 at 2.9 eV and 6.4 at 4.0 eV.", "Light of 589 nm lies above the direct gap, so the index there is the real part of a complex one, which we haven't tested and which can change fast with the wavelength. The mean index doesn't rise from 656 nm to 486, where it is 2.79 and 2.76, so it has no Abbe number.", "Sunlight (AM1.5G) offers 24.7 mA/cm² above the band gap of 1.62 eV, of which a film 500 nm thick on a mirror, with no reflection at its front, absorbs 12.8. With only the radiative loss of a perfect absorber with that gap, a film's efficiency would be 15.4%. That is as uncertain as the absorption near the edge.", "The shift exceeds the gap that it corrects, so the strength of the absorption near the edge is uncertain. Where that absorption is strong, the index is uncertain too, even at long wavelengths. In a magnet one shift for all transitions is crude, and those within an ion's own shell, which colour many such crystals, are missing. With Pu, spin–orbit coupling could lower the edge by anything from almost nothing to about 1.2 eV, and no value from this spectrum is corrected for that. If p, d or f levels of Pu form a band edge, spin–orbit coupling mixes them, which can brighten a weak or forbidden transition, though not one that parity forbids, and can shrink the spread between polarisations. r²SCAN misplaces the f levels of Ce and Pu, so the transitions from or to them are unreliable.", "The remaining notes are on the crystal's structure and ground state.", "The ground state's moments on plutonium are the spins alone, without the orbital moments that spin–orbit coupling brings. The real moments on plutonium, and their order, may be quite different, or they may vanish.", "The magnetic order is undecided, since the lowest states are too close to rank with confidence.", "The gap depends on the order: in r²SCAN and on the same k-points, another state, with a net moment of 2.0 μB per formula unit, has a gap that is 0.14 eV narrower."]}, "run_times": {"this_property": ["HSE06 single point with band energies, 2 runs (24 atoms, 30 k-points, bands at 6 k-points, spin-polarised): 11 to 28 min each on 16 vCPUs (Intel Xeon).", "PBEsol+U single point, 6 runs (24 atoms, 8 k-points, spin-polarised): 33 to 49 s each on 4 vCPUs (Intel Xeon), summing to 4.0 min.", "PBEsol+U search for the lowest filling of the orbitals (24 atoms, 8 k-points, spin-polarised, light settings): 2.3 min on 4 vCPUs (Intel Xeon).", "r²SCAN single point with independent-particle optics, 2 runs (24 atoms, 120 k-points, spin-polarised): 20 s (1 k-point for the optics, 99 empty bands) and 12 min (136 empty bands, k·p interpolation between the k-points) on 16 vCPUs (AMD EPYC).", "Together these used 14 vCPU-hours."]}}